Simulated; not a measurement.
{"formula": "Ti2Ni2GaSb", "space_group": "I-42d", "property": "surface energy and band edges", "of": {"face": "(1 0 1)", "terminations": ["TiSb, with Ni at 0.65 Å and TiGa at 1.29 Å beneath it as cut", "Ni, with TiSb at 0.67 Å, Ni at 1.32 Å and TiGa at 1.96 Å beneath it as cut"]}, "method": {"name": "r²SCAN on a slab, with HSE06 for the band edges that are marked so", "program": "dft", "known_error": "In our tests on ten faces, ionisation energies were on average 0.4 eV off in HSE06 and 0.8 in r²SCAN, and up to 1.1 and 1.7 too low (MgO), and seven faces' affinities 0.3 and 0.4 eV off on average, and up to 0.9 and 1.2; the surface energy is untested."}, "notes": ["The slab has no spin, so any moment that Ni would take up at the face is left out.", "The band edges are the crystal's own, and leave out the face's states in the gap, which either side may hold.", "The cut breaks 10.7 Ti–Ni (2.44 to 2.57 Å), 10.7 Ti–Sb (2.89 to 2.97 Å), 8.0 Ni–Sb (2.52 Å), 5.4 Ti–Ga (2.89 Å) and 2.7 Ni–Ga (2.49 Å) bonds per nm², for the two new faces together.", "The slab's two sides differ, so its energy and stress are their means, and any pair of numbers is in the order of the terminations.", "The slab is bare and stoichiometric. A learned potential (PET-OMat) chose its cut and starting positions, from which r²SCAN relaxed it, with its middle held. A reconstruction may have been missed.", "The values leave out spin–orbit coupling.", "The remaining notes are on the crystal's structure and ground state.", "In an intermetallic compound, boride, carbide or silicide of a transition metal, the gap in r²SCAN can be too wide as well as too narrow."], "structure": {"cell": {"a": 5.783, "c": 11.537}, "sites": [["Ti", "8c", 0, 0, 0.2422], ["Ni", "8d", 0.2453, 0.25, 0.125], ["Ga", "4a", 0, 0, 0], ["Sb", "4b", 0, 0, 0.5]], "relaxed_in": "r²SCAN", "starting_structure": "a calculated one from the Open Quantum Materials Database", "slab": {"atoms": 36, "thickness_A": 15.5, "surface_cell": {"a": 5.78, "b": 7.07, "gamma": 114.1}}}, "values": {"mean_surface_energy_J_per_m2": 2.01, "ionisation_energy_eV": [4.59, 4.45], "electron_affinity_eV": [3.96, 3.82], "ionisation_energy_hse06_eV": [4.66, 4.49], "electron_affinity_hse06_eV": [3.95, 3.78], "filled_surface_states_above_valence_top_eV": 0.3, "mean_tensile_surface_stress_averaged_over_directions_N_per_m": 1.8, "outer_atoms_move_out_from_slab_middle_A": [{"Sb": 0.15, "Ti": -0.27}, {"Ni": -0.21}]}, "ground_state": {"method": "r²SCAN", "program": "dft", "energy_above_hull_meV_per_atom": 0, "magnetic_order": "none"}, "notes_on_the_results": {"notes": ["Another cut of this face gives 2.01 J/m²."]}, "run_times": {"this_property": ["The learned potential PET-OMat, first guess at the structure, which DFT may not use (12 atoms): 8 s on 4 vCPUs (Intel Xeon).", "The learned potential PET-OMat, screening and relaxations of candidate slabs, 3 runs (at most 128 atoms): from 39 s (1 face) to 6.3 min (13 faces) on 16 vCPUs, summing to 7.7 min.", "r²SCAN single point, 21 runs: from 16 s (48 atoms, 6 k-points, cell with vacuum) to 3.9 min (72 atoms, 56 k-points, cell with vacuum) on 16 vCPUs, summing to 23 min.", "r²SCAN single point, 7 runs: from 27 s (12 atoms, 150 k-points) to 79 s (24 atoms, 105 k-points) on 4 vCPUs (Intel Xeon), summing to 5.1 min.", "r²SCAN relaxation in a fixed cell, 13 runs (cell with vacuum): from 13 s (24 atoms, 16 k-points, 4 steps) to 2.7 min (72 atoms, 30 k-points, 4 steps) on 16 vCPUs, summing to 13 min.", "r²SCAN single point with band energies, 3 runs (cell with vacuum): from 60 s (36 atoms, 20 k-points, bands at 29 k-points) to 4.3 min (72 atoms, 56 k-points, bands at 16 k-points) on 16 vCPUs (AMD EPYC), summing to 7.7 min.", "r²SCAN single point with band energies, 2 runs (12 atoms, bands at 1 k-point): 8 s (75 k-points) and 11 s (5×5×5 k-mesh) on 4 vCPUs (Intel Xeon).", "HSE06 single point with band energies (12 atoms, 75 k-points, bands at 2 k-points): 30 s on 16 vCPUs (AMD EPYC).", "HSE06 single point, 5 runs (cell with vacuum): from 70 s (24 atoms, 9 k-points) to 4.4 min (48 atoms, 9 k-points) on 16 vCPUs, summing to 13 min.", "Together these used 18 vCPU-hours.", "These runs were for 5 cuts of its faces together."]}}